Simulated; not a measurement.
{"formula": "PaOIBr", "space_group": "R3m", "property": "magnetic ground state among collinear orders", "method": {"name": "r²SCAN+rVV10", "program": "dft", "known_error": "On compounds of Ce, Yb and the actinides in our tests, it told rightly whether a magnet has a net moment or is an antiferromagnet in 29 of 41, and gave moments to 30 of 43 that have no magnetic order. Its competing phases and elements may have used any of our builds. Put on one zero, their energies agreed within 0.13 meV per atom in nine of ten, but about one magnetic run in fifty ended in another state."}, "notes": ["The moments are spins alone, and a site's is that within a sphere whose radius is about 0.4 of its atom's shortest bond.", "The values with spin–orbit coupling rest on a further run, with no atom moved and the spins started along c. All the others leave it out.", "The polarisation is averaged over about 0.1 eV.", "Few compounds of Pa have been made, so a missing competing phase is likelier than usual.", "A partly filled 5f shell has several states in r²SCAN, and a calculation can end in one that is up to 0.1 eV per atom above the lowest, with another gap and another ranking of the magnetic orders.", "The moments on protactinium are the spins alone, without the orbital moment, which opposes the spin and is usually as large or larger. The real moments on protactinium, and their order, may be quite different, or they may vanish.", "r²SCAN+rVV10 can give a metal moments that are too large, or that the real one lacks, and can choose the wrong order."], "caution": "Some of these results are doubtful; see the notes after them.", "structure": {"cell": {"a": 3.867, "c": 23.521}, "sites": [["Pa", "3a", 0, 0, 0], ["O", "3a", 0, 0, 0.3332], ["I", "3a", 0, 0, 0.7678], ["Br", "3a", 0, 0, 0.5754]], "relaxed_in": "r²SCAN+rVV10", "starting_structure": "a calculated one from the Alexandria database"}, "values": {"magnetic_order": "ferromagnetic", "kind_of_order_is_decided_in_this_method": false, "net_moment_μB_per_formula_unit": 1.0, "magnetisation_T": 0.11, "site_moments_μB": {"Pa": 0.64}, "spin_polarisation_at_fermi_level_percent": 100, "whole_band_gap_of_the_insulating_spin_eV": 1.89, "with_spin_orbit": {"sizes_of_spin_moments_μB": {"Pa": 0.58}, "net_spin_moment_μB_per_formula_unit": 0.94}, "without_it_on_the_same_k_points": {"sizes_of_spin_moments_μB": {"Pa": 0.64}, "net_spin_moment_μB_per_formula_unit": 1.0}, "list_of_orders": [{"order": "parallel spins", "energy_meV_per_magnetic_atom": 0}, {"order": "spins opposed in none of the Pa–Pa pairs at 3.87 Å, none at 6.70 Å and all at 8.15 Å", "energy_meV_per_magnetic_atom": 0.1}, {"order": "spins opposed in 1/3 of the Pa–Pa pairs at 3.87 Å, 2/3 at 6.70 Å and 1/6 at 8.15 Å (0.3 to 0.6 μB on Pa)", "energy_meV_per_magnetic_atom": 43}, {"order": "spins opposed in 2/3 of the Pa–Pa pairs at 3.87 Å, 1/3 at 6.70 Å and 1/3 at 8.15 Å (0.4 μB on Pa)", "energy_meV_per_magnetic_atom": 72}]}, "ground_state": {"method": "r²SCAN+rVV10", "program": "dft", "energy_above_hull_meV_per_atom": 2}, "notes_on_the_results": {"notes": ["By their coarse meshes of k-points, the list's energies can be several meV off.", "The magnetic order is undecided, since the lowest states are too close to rank with confidence. One of them has opposed spins and no net moment, and the values are for another.", "This is the lowest state found from ten collinear starts. The list's distances and energies, per Pa, are from rougher runs with fewer k-points, on the structure relaxed from parallel spins. With the two compared states relaxed and with the full k-points, the best other state lies 0.1 meV per Pa higher. The list leaves out further states, from +79 up.", "It is a half-metal, with its gap in the minority spin. r²SCAN puts the filled 5f levels of protactinium too high and the empty ones too low, which can close a gap, and then makes its magnetic order and spin polarisation unreliable. Such salts are usually insulators, so the real crystal may well have a gap.", "Spin–orbit coupling takes the ground state's density of states at the Fermi level from 0.03 to 0.08 per eV per atom."]}}